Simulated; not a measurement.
{"formula": "Cs5H3I2", "space_group": "C2/m", "property": "refractive index and optical absorption", "method": {"name": "r²SCAN+rVV10 by independent particles, moved to HSE06's gap, without excitons, local fields, phonons or spin–orbit coupling", "program": "dft", "known_error": "In our tests on 54 crystals with direct gaps over 1.2 eV, it missed the refractive index measured below the gap by 3% on average, while Abbe numbers were about a quarter too high, and absorption near the edge was often only half the measured."}, "notes": ["If p, d or f levels of I form a band edge, spin–orbit coupling mixes them, which can brighten a weak or forbidden transition, though not one that parity forbids, and can shrink the spread between polarisations.", "The onsets share the error of HSE06's gap. In our tests on 150 semiconductors to which it gave 1 to 4 eV, HSE06 missed the measured gap by 0.3 eV on average, and was up to about 1 eV too narrow in ionic ones.", "Coordinates of k are in the reciprocal axes of the conventional cell.", "The remaining notes are on the crystal's structure and ground state.", "The gap in r²SCAN+rVV10 is typically 20 to 30% too narrow, by our tests."], "structure": {"cell": {"a": 16.817, "b": 4.979, "c": 11.987, "beta": 124.36}, "sites": [["Cs", "2a", 0, 0, 0], ["Cs", "4i", 0.0729, 0, 0.4072], ["Cs", "4i", 0.3109, 0, 0.1783], ["H", "2d", 0, 0.5, 0.5], ["H", "4i", 0.1168, 0, 0.878], ["I", "4i", 0.3256, 0, 0.7306]], "relaxed_in": "r²SCAN+rVV10", "starting_structure": "a calculated one from the Alexandria database"}, "values": {"refractive_index_at_long_wavelengths": 1.69, "electronic_permittivity": 2.86, "refractive_index_at_589_nm": 1.73, "birefringence_at_long_wavelengths": 0.008, "birefringence_at_589_nm": 0.009, "abbe_number": 22, "onset_of_direct_absorption_at_1_per_μm_eV": 3.82, "onset_above_band_gap_eV": 0.02, "onset_of_direct_absorption_at_10_per_μm_eV": 4.48, "direct_absorption_at_589_nm_per_μm": 0, "efficiency_of_an_ideal_solar_cell_0.5_μm_thick_by_direct_absorption_percent": 0.2}, "ground_state": {"method": "r²SCAN+rVV10", "program": "dft", "energy_above_hull_meV_per_atom": 35, "magnetic_order": "none"}, "notes_on_the_results": {"notes": ["Every transition is moved up by 0.71 eV, which makes the least direct gap 3.80 eV, as in HSE06. That is also its band gap.", "The transition across r²SCAN+rVV10's least direct gap, at the zone-boundary point k = (0.5, 0.5, 0), is weak: its Kane energy 2|p|²/m is 0.53 eV, as a mean over polarisations. The first transition at that point whose mean Kane energy is 1 eV or more lies 1.35 eV higher.", "Some polarisation reaches 1 per μm at 3.80 eV, and at 4.08 eV all of them do, a spread of 0.27 eV. The first polarisation lies along b and the last at 6° from c, 90° apart.", "Up to 11 eV, the mean ε₂, smoothed by 0.1 eV, has peaks of 1.4 at 5.2 eV, 3.7 at 6.6 eV and 3.0 at 9.0 eV."]}, "run_times": {"this_property": ["HSE06 single point with band energies (10 atoms, 24 k-points, bands at 4 k-points): 20 s on 16 vCPUs (Intel Xeon).", "r²SCAN+rVV10 single point with independent-particle optics (10 atoms, 48 k-points, 12-point k-mesh for the optics, 110 bands, k·p interpolation between the k-points): 51 s on 4 vCPUs (Intel Xeon).", "r²SCAN+rVV10 single point with independent-particle optics (10 atoms, 48 k-points, 1 k-point for the optics, 27 empty bands): 73 s on 4 vCPUs (Intel Xeon).", "Together these used 14 vCPU-minutes."]}}